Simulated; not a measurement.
{"defect": "a dangling bond on C, backed by three Si", "passivant": "S", "place": "0.9 Å into the 4H-SiC from interface 2, the C face, (000-1), of 4H-SiC under SiO₂", "stack": "SiO₂ on the polar faces of 4H-SiC", "series": ["one dangling bond's passivants (at H187, a dangling bond on C, backed by three Si) in a stack of SiO₂ on the polar faces of 4H-SiC, by the passivant", "S on the dangling bonds in a stack of SiO₂ on the polar faces of 4H-SiC"], "model": "The clean cell has 282 atoms and is 11.1 × 11.1 Å in the plane. It repeats 15 Å of 4H-SiC and 11 Å of amorphous SiO₂, with no vacuum. In the plane the 4H-SiC has r²SCAN's lattice constant (a = 3.078 Å). The film is one small, fully bonded network of about 2.2 g/cm³, which stands in for the glass. Interface 1 has 11 Si–O bonds to the film, with one C adatom on three Si. Interface 2 has eight C–Si and three C–O bonds to the film. The cell is one of 48 networks that were annealed by switching bonds under a model of springs, with eight H atoms on chosen sorts of site. The learned potential PET-MAD relaxed the lowest, and r²SCAN chose among eight for a low energy, a clean gap, a small field in the channel and a usual density. The cell was aged until 47 anneals and pushes with PET-MAD proposed nothing that r²SCAN put 0.01 eV lower. r²SCAN then relaxed its atoms and its period. A real interface has many local structures, and this is only one.", "method": "Plane-wave PAW DFT in our DFT code, with waves that fade out about a cutoff of 510 eV and end at 561, the one k-point (¼, ¼, ¼) and 0.01 eV of Gaussian smearing. The meta-GGA r²SCAN and the screened hybrid HSE06 each relaxed all the atoms, at a fixed lattice. The learned potential PET-MAD, which knows no charge, relaxed 12 starts of the bare defect and 40 with the passivant, and proposed their forms. Rough neutral single points, and then the relaxed states' orbitals, suggested which charges could be stable with the Fermi level between about -1.6 and 4.7 eV on HSE06's scale below. No charge past ±4 was tried, nor past ±2 in a cell that differs from the clean one only by an O atom or an added H. r²SCAN relaxed the likeliest forms, and any that were built by rule, with the charge +1, 0 or −1 when bare and +3, +2, +1, 0 or −1 with the passivant. In each charge that the passivated one held, it also relaxed any new form among the lowest two that another learned potential found from those forms and 32 or more distortions. For the passivated defect that search had two rounds, whose starts and forms are counted together, repeats included. The second had more and other distortions, and handed up to twice as many forms to r²SCAN. HSE06 relaxed the lowest of them, and further starts. Each charge's lowest state was then solved again with a free spin and a search for lower electronic states. A charge counts only if it stays at the defect, and its periodic images are removed by this study's own solution of Komsa and Pasquarello's model for layered dielectrics. The single points are only of the charges that HSE06 holds. So small a cell can't show a shallow level. A layer's band edges are calculated apart, in the same functional on a k-mesh, and lined up by the potential at its inner atoms. They are the bulk material's, and lack a thin layer's confinement, though a monolayer's are those of the lone sheet. A crystal's have r²SCAN's shift from spin–orbit coupling, which nothing else has, and a glass's lie in the tails of its bands. No energy has vibrations or temperature.", "known_errors": "Against 10 measured activation energies of H₂'s reaction with dangling bonds and of the H's loss, with zero-point terms, HSE06 was 0.35 eV off on average (16% of their size). That missed our marks, but beat predicting no change between like cases. The others' mean misses were: HISS 0.36 eV (17%), r²SCAN 0.39 eV (18%). At the Si and Ge of a channel, its barriers counted from H₂ in the gas were on average 0.33 eV too low (21%), and its energies to free an H atom 0.48 eV too high (18%). Some of the measured barriers count from H₂ dissolved in the oxide, which could move that first error by 0.1 eV (6%) either way. Those are all in Si, SiGe, SiC or SiO₂, and no other material's, passivant's or step's energy was checked. r²SCAN's anharmonic X–H stretches were on average 2.6% from 12 measured ones, some of them on free surfaces. That failed our check, as it did no better between like cases than predicting no change. Against 10 measured levels of dangling bonds at Si and SiC under SiO₂, HSE06 was 0.58 eV off on average (28% of the gap). That failed our check, as it did no better between like cases than predicting no change. On Si its +1/0 levels were on average 0.31 eV too low (28%), and its 0/−1 levels 0.13 eV too high (12%). On SiC those of a C adatom over a second-layer C, which may not be the measured centre, were 2.01 eV too high (62%). On the hollow site, which was tried afterwards, its +1/0 level was 0.43 eV too low (13%), and its 0/−1 level 0.92 eV too high (28%). Against 46 measured levels of main-group defects in bulk crystals, placed in the middle of such stacks' channels, HSE06 gave a value for 43, and was 0.13 eV off on average (7% of the gap). That missed our marks, but beat predicting no change between like cases. Against 24 measured levels of transition metals placed likewise, HSE06 was 0.18 eV off on average (13% of the gap). That passed our check. Against 9 measured levels in insulators, which are less surely assigned, HSE06 gave a value for 7, and was 0.54 eV off on average (8% of the insulator's calculated gap), mostly too low. That missed our marks, but beat predicting no change between like cases. Against 36 measured valence offsets at insulators, HSE06 was 0.73 eV off on average (36% of their size), mostly too low. That missed our marks, but beat predicting no change between like cases. HSE06's isotropic hyperfine couplings were a median of 22% from 9 measured ones. That missed our marks, but beat predicting no change between like cases. This stack's HSE06 barrier for holes from 4H-SiC into amorphous SiO₂, at its (0001) face, is 0.64 eV (23%) under the median of 4 laboratories' measurements, which span 1.1 eV. This stack's HSE06 barrier for electrons from the valence edge of 4H-SiC into amorphous SiO₂, at its (0001) face, is 0.72 eV (12%) under one laboratory's measurement. A 4×4 k-mesh moved r²SCAN's formation energies of seven defects by up to 0.03 eV (about 1%) in a stack on Si that is 12 Å wide, and a Si vacancy's by 0.18 eV (about 5%) in one of 11 Å. The search for forms had one round unless the method says two, and it can miss a lower one, above all in a glass. After one round, a harder search put some charge over 0.1 eV lower in r²SCAN in 18 of 70 random defects, by 0.55 eV on average (19% of those formation energies) and up to 1.3. After two, a third round did so in 8 of 50 others, by 0.47 eV on average (23% of those formation energies) and up to 1.0. A state with fewer than two unpaired electrons had our DFT code's light search for lower electronic states, and its standard one lowered none of 180 such states. In 139 defects, VASP's r²SCAN levels on the same structures differed by 0.02 eV on average (0.8% of the first layer's HSE06 gap). In 73 cases drawn at random, a wider search from another seed found a passivated form over 0.1 eV lower in r²SCAN for 21, by up to 3.44 eV (74% of its binding energy). In 69 cases, VASP's r²SCAN binding energy on the same structures differed by 0.03 eV on average (0.5%).", "notes": ["The stack was built round an H atom at this site, so a larger passivant may have less room than one that was there as the insulator grew.", "In each charge the search preferred forms in which the passivant stays as a cap on that atom. One with other bonds can be lower.", "Bare: At a level outside the gap of 4H-SiC, one of the two charges would in time give its carrier to those bands. It stays at the defect here, since this thin cell's gap is wider or its own atoms hold it.", "With the passivant: The defect may have further levels in its own layer's wider gap, since a charge whose orbital lies in the bands of 4H-SiC can't be kept on it here.", "With the passivant: In charge +1 it lies 0.1 Å into the amorphous SiO₂ from interface 2, the C face, (000-1), of 4H-SiC under SiO₂.", "With the passivant: In charge 0 it lies 0.1 Å into the amorphous SiO₂ from interface 2, the C face, (000-1), of 4H-SiC under SiO₂."], "conventions": "Edges, levels and orbitals count from each functional's own valence edge of 4H-SiC, where that layer comes nearest to the bare defect. A built-in field makes that edge vary with depth, which moves any energy that changes the charge. A binding energy is what it takes to remove the passivant, and a reaction energy is negative where passivation gives energy off. A solid element has its r²SCAN structure, a dense k-mesh, and no spin unless it's Cr, Mn, Fe, Co or Ni. An energy at an edge or at mid-gap has the Fermi level there in 4H-SiC, and each defect in its lowest held charge. Atoms keep their numbers in the clean stack, added ones follow those, and z runs across the layers. Each near atom is at its periodic image nearest the defect, so a bond may cross the cell's edge. An IAO charge is an atom's charge in our DFT code's intrinsic atomic orbitals.", "band_edges_eV": {"HSE06": {"4H-SiC": {"valence": 0.0, "conduction": 3.13}, "amorphous SiO₂": {"valence": -2.36, "conduction": 5.11}}, "HISS": {"4H-SiC": {"valence": 0.0, "conduction": 3.67}, "amorphous SiO₂": {"valence": -2.67, "conduction": 5.87}}, "TASK": {"4H-SiC": {"valence": 0.0, "conduction": 2.96}, "amorphous SiO₂": {"valence": -2.12, "conduction": 6.38}}, "r²SCAN": {"4H-SiC": {"valence": 0.0, "conduction": 2.6}, "amorphous SiO₂": {"valence": -1.92, "conduction": 4.44}}, "G₀W₀ from HSE06, in the bulk crystal, on HSE06's scale, with no like correction to the defect's levels": {"known_error": "G₀W₀'s edges aren't shown to be better than the hybrids'. It has no vertex terms or vibrations, its gap of Si is 1.41 eV, or 26% over the 1.12 measured at room temperature, and a start from r²SCAN made seven crystals' gaps 6 to 15% narrower.", "4H-SiC": {"valence": -0.68, "conduction": 3.01}}}, "binding_energy_eV": {"against a free S atom": {"with both in charge +1": {"HSE06": 3.14, "HISS": 3.04}, "with both in charge 0": {"HSE06": 2.41, "HISS": 2.31, "r²SCAN": 2.54}, "with both in charge −1": {"HSE06": 2.14, "HISS": 2.06, "r²SCAN": 2.25}, "at the valence edge": {"HSE06": 3.0, "HISS": 2.94, "r²SCAN": 2.84}, "at mid-gap": {"HSE06": 2.41, "HISS": 2.31, "r²SCAN": 2.54}, "at the conduction edge": {"HSE06": 2.14, "HISS": 2.06, "r²SCAN": 2.25}}}, "reaction_energy_at_mid-gap_eV": {"exchanging atoms with orthorhombic S₈": {"HSE06": 0.43, "HISS": 0.38, "r²SCAN": 0.41}, "from H₂S, giving off H₂": {"HSE06": 0.86, "HISS": 0.87, "r²SCAN": 0.69}}, "effect on the gap of 4H-SiC": {"bare, it has a deep level in the gap; with the passivant, it has a deep level in the gap": ["HSE06", "HISS", "TASK", "r²SCAN"]}, "lowest_held_charges_as_the_Fermi_level_rises_through_that_gap": {"bare": {"HSE06": ["0", "−1"], "HISS": ["0", "−1"], "TASK": ["0", "−1"], "r²SCAN": ["0", "−1"]}, "passivated": {"HSE06": ["+1", "0", "−1"], "HISS": ["+1", "0", "−1"], "TASK": ["+1", "0", "−1"], "r²SCAN": ["+1", "0", "−1"]}}, "charge_transition_levels_eV": {"bare": {"+1/0": {"HSE06": -0.14, "HISS": -0.1, "TASK": -0.33}, "0/−1": {"HSE06": 1.84, "HISS": 2.27, "TASK": 1.44, "r²SCAN": 1.45}}, "passivated": {"+1/0": {"HSE06": 0.59, "HISS": 0.63, "TASK": 0.34, "r²SCAN": 0.29}, "0/−1": {"HSE06": 2.11, "HISS": 2.53, "TASK": 1.73, "r²SCAN": 1.74}}}, "agreement_of_the_functionals": {"spread_of_the_binding_energy_at_mid-gap": "0.23 eV, or 10% of HSE06's binding energy", "all_give_the_reaction_with_the_elements_one_sign": true}, "bare_at_mid-gap_in_HSE06": [{"charge": "0", "net_spin_moment_mu_B": 1, "atoms": [{"atom": "C2", "bonds_angstrom": {"Si17": 1.838, "Si19": 1.848, "Si16": 1.849}, "bond_angles_degrees": [112.6, 116.1, 116.9], "iao_charge": -0.82, "iao_charge_in_the_clean_stack": -0.99}], "largest_move_of_a_host_atom_angstrom": {"within 5 Å": 0.16, "beyond": 0.01}, "hirshfeld_spins": {"C2": 0.61}, "hyperfine_couplings_MHz": [{"atom": "C2", "isotope": "C-13", "isotropic": 101.1, "principal_values": [35.8, 35.9, 231.6]}, {"atom": "Si19", "isotope": "Si-29", "isotropic": 34.0, "principal_values": [32.8, 33.3, 36.1]}, {"atom": "C34", "isotope": "C-13", "isotropic": 24.8, "principal_values": [20.0, 20.2, 34.2]}, {"atom": "Si16", "isotope": "Si-29", "isotropic": 31.7, "principal_values": [30.5, 31.2, 33.4]}], "localised_orbitals": [{"eV": 2.3, "spin": "down", "filling": 0.0, "share_on_the_near_atoms": 0.88, "largest_shares": {"C2": 0.56}}], "included_correction_for_periodic_images_eV": 0.0}], "passivated_in_HSE06": [{"charge": "+1", "net_spin_moment_mu_B": 0, "atoms": [{"atom": "S283", "bonds_angstrom": {"C2": 1.694}, "iao_charge": 0.4}, {"atom": "C2", "bonds_angstrom": {"S283": 1.694, "Si19": 1.898, "Si17": 1.943, "Si16": 1.976}, "bond_angles_degrees": [100.6, 102.5, 108.0, 112.4, 113.4, 119.4], "iao_charge": -0.84, "iao_charge_in_the_clean_stack": -0.99}], "new_bonds_angstrom": {"C2–S283": 1.69}, "largest_move_of_a_host_atom_angstrom": {"within 5 Å": 0.25, "beyond": 0.12}, "localised_orbitals": [{"eV": -0.82, "spin": "both", "filling": 1.0, "share_on_the_near_atoms": 0.36, "largest_shares": {"S283": 0.18, "C2": 0.05, "C160": 0.03}}, {"eV": 1.15, "spin": "both", "filling": 0.0, "share_on_the_near_atoms": 0.9, "largest_shares": {"S283": 0.46, "O256": 0.11, "C2": 0.1}}], "included_correction_for_periodic_images_eV": 0.11}, {"charge": "0", "net_spin_moment_mu_B": 1, "atoms": [{"atom": "S283", "bonds_angstrom": {"C2": 1.763}, "iao_charge": 0.08}, {"atom": "C2", "bonds_angstrom": {"S283": 1.763, "Si19": 1.874, "Si17": 1.882, "Si16": 1.899}, "bond_angles_degrees": [100.3, 105.9, 107.4, 113.5, 113.7, 115.4], "iao_charge": -0.87, "iao_charge_in_the_clean_stack": -0.99}], "new_bonds_angstrom": {"C2–S283": 1.76}, "largest_move_of_a_host_atom_angstrom": {"within 5 Å": 0.29, "beyond": 0.12}, "hirshfeld_spins": {"S283": 0.63}, "hyperfine_couplings_MHz": [{"atom": "S283", "isotope": "S-33", "isotropic": 19.7, "principal_values": [-57.8, -56.0, 172.8]}, {"atom": "O256", "isotope": "O-17", "isotropic": -45.8, "principal_values": [-67.8, -34.8, -34.6]}, {"atom": "O266", "isotope": "O-17", "isotropic": -37.6, "principal_values": [-57.4, -27.8, -27.7]}, {"atom": "Si17", "isotope": "Si-29", "isotropic": -36.9, "principal_values": [-49.8, -30.7, -30.3]}], "localised_orbitals": [{"eV": 0.09, "spin": "up", "filling": 1.0, "share_on_the_near_atoms": 0.86, "largest_shares": {"S283": 0.54, "C2": 0.1}}, {"eV": 0.24, "spin": "up", "filling": 1.0, "share_on_the_near_atoms": 0.79, "largest_shares": {"S283": 0.32, "C2": 0.11, "O256": 0.09, "C3": 0.05}}, {"eV": 0.32, "spin": "down", "filling": 1.0, "share_on_the_near_atoms": 0.89, "largest_shares": {"S283": 0.57, "C2": 0.1}}, {"eV": 2.47, "spin": "down", "filling": 0.0, "share_on_the_near_atoms": 0.91, "largest_shares": {"S283": 0.56}}], "included_correction_for_periodic_images_eV": 0.0, "near_atoms_angstrom": {"S283": [-0.06, 0.14, -0.87], "C2": [0.06, -0.14, 0.87], "Si17": [-1.26, 1.04, 1.49], "Si19": [1.8, 0.38, 1.34], "Si16": [-0.4, -1.88, 1.46], "O266": [1.71, -1.69, -1.6], "O256": [-1.17, 2.6, -0.59], "C3": [-0.89, 2.76, 0.82], "C13": [-2.93, 0.5, 0.86], "C7": [2.21, 2.1, 0.59], "C11": [0.89, -3.06, 0.83], "C5": [3.09, -0.9, 0.73], "C1": [-2.1, -2.42, 0.83], "O246": [-2.6, -1.26, -1.68], "O260": [-0.59, 1.09, -3.49], "C32": [-1.23, 1.07, 3.36], "C34": [1.78, 0.36, 3.26], "O275": [1.56, 2.38, -2.48], "C31": [-0.38, -1.87, 3.34]}}, {"charge": "−1", "net_spin_moment_mu_B": 0, "atoms": [{"atom": "S283", "bonds_angstrom": {"C2": 1.792}, "iao_charge": -0.33}, {"atom": "C2", "bonds_angstrom": {"S283": 1.792, "Si17": 1.83, "Si19": 1.841, "Si16": 1.844}, "bond_angles_degrees": [102.0, 102.9, 107.6, 111.4, 115.3, 115.9], "iao_charge": -0.89, "iao_charge_in_the_clean_stack": -0.99}], "new_bonds_angstrom": {"C2–S283": 1.79}, "largest_move_of_a_host_atom_angstrom": {"within 5 Å": 0.57, "beyond": 0.11}, "localised_orbitals": [{"eV": 1.27, "spin": "both", "filling": 1.0, "share_on_the_near_atoms": 0.9, "largest_shares": {"S283": 0.55, "C2": 0.09}}, {"eV": 1.53, "spin": "both", "filling": 1.0, "share_on_the_near_atoms": 0.91, "largest_shares": {"S283": 0.56}}], "included_correction_for_periodic_images_eV": 0.16}], "higher_forms_with_the_passivant": {"charge +1": {"HSE06": [{"eV_higher": 0.14, "net_spin_moment_mu_B": 2, "new_bonds_angstrom": {"C2–S283": 1.69}}], "r²SCAN": [{"eV_higher": 0.14, "net_spin_moment_mu_B": 2, "new_bonds_angstrom": {"C2–S283": 1.7}}, {"eV_higher": 1.06, "net_spin_moment_mu_B": 0, "new_bonds_angstrom": {"C2–S283": 1.77, "O246–S283": 1.92}}]}, "charge 0": {"r²SCAN": [{"eV_higher": 1.04, "net_spin_moment_mu_B": 1, "new_bonds_angstrom": {"C2–S283": 1.83, "O256–S283": 1.71}, "broken_bonds_angstrom": {"C3–O256": 2.39}}]}}, "charges_tried_and_not_held_with_the_passivant": {"HSE06": {"+2": "the charge or a change of bonds went elsewhere in the stack"}, "r²SCAN": {"+3": "a hole lay in the stack's own filled states, wholly or in part", "+2": "a hole lay in the stack's own filled states, wholly or in part"}}, "run_times": ["r²SCAN relaxation in our DFT code, 4 runs (281 to 282 atoms): 48 to 709 s each on 16 vCPUs (AMD EPYC, Intel Xeon).", "search of the defect's forms with the learned potential PET-MAD, 3 runs (281 to 282 atoms): 285 to 864 s each on 16 vCPUs (AMD EPYC, Intel Xeon).", "r²SCAN single point with a search for lower states in our DFT code, 4 runs (281 to 282 atoms): 93 to 405 s each on 16 vCPUs (AMD EPYC).", "r²SCAN rough single points on the proposed forms in our DFT code, 2 runs (281 to 282 atoms): 41 to 51 s each on 16 vCPUs (AMD EPYC).", "HSE06 relaxation in our DFT code, 4 runs (281 to 282 atoms): 199 to 907 s each on 16 vCPUs (AMD EPYC, AMD EPYC 9755).", "HSE06 single point with a search for lower states in our DFT code (282 atoms): 29 s on one H200.", "HSE06 single point with a search for lower states in our DFT code, 3 runs (281 atoms): 420 to 914 s each on 32 vCPUs (AMD EPYC, Intel Xeon).", "HISS single point with a search for lower states in our DFT code, 3 runs (281 atoms): 651 to 713 s each on 32 vCPUs (AMD EPYC, Intel Xeon).", "HISS single point with a search for lower states in our DFT code (282 atoms): 53 s on one H200.", "TASK single point with a search for lower states in our DFT code, 4 runs (281 to 282 atoms): 84 to 667 s each on 16 vCPUs (AMD EPYC, Intel Xeon 6975P-C).", "r²SCAN relaxation in our DFT code, 13 runs (282 atoms): 11 to 24 s each on one H100.", "relaxations with a learned potential, and not DFT, 6 runs (282 atoms): 4 to 11 s each on one shared H100.", "r²SCAN single point with a search for lower states in our DFT code, 3 runs (282 atoms): 12 to 14 s each on one H100.", "HSE06 relaxation in our DFT code, 5 runs (282 atoms): 15 to 57 s each on one H100.", "HSE06 single point with a search for lower states in our DFT code, 3 runs (282 atoms): 32 to 56 s each on one H100.", "HISS single point with a search for lower states in our DFT code, 3 runs (282 atoms): 52 to 81 s each on one H100.", "TASK single point with a search for lower states in our DFT code, 3 runs (282 atoms): 11 to 15 s each on one H100."]}